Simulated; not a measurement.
{"formula": "Mg8PdSn2", "space_group": "Immm", "property": "Bader charges", "method": {"name": "r²SCAN, with Bader's analysis of the density", "program": "our DFT code", "known_error": "In our tests on over 100 crystals, our DFT code's and VASP's mean charges of an element differed by 0.01 e in the median, and by about 0.3 e at most, in perchlorates, where our DFT code's match a calculation with all the electrons."}, "notes": ["Sites are numbered by element in the order of the structure's list, and are given only where an element's atoms differ by 0.05 e or more.", "A Bader charge is not an oxidation state: in a salt it's usually smaller, and in an alloy it also counts how the atoms share the space.", "Our own script averages the atoms' charges, and gives any maximum of the density on a bond between two like atoms of a non-metal or metalloid to those atoms.", "Electrons between the atoms, as in an electride, count as an atom's unless the density has a maximum there.", "The values leave out spin–orbit coupling."], "structure": {"cell": {"a": 4.881, "b": 6.751, "c": 14.408}, "sites": [["Mg", "4g", 0, 0.2299, 0], ["Mg", "4i", 0, 0, 0.18], ["Mg", "8l", 0, 0.2441, 0.3651], ["Pd", "2b", 0, 0.5, 0.5], ["Sn", "4j", 0.5, 0, 0.3209]], "relaxed_in": "r²SCAN", "starting_structure": "a calculated one from the Alexandria database"}, "values": {"mean_charges_e": {"Mg": 1.4, "Pd": -4.95, "Sn": -3.12}, "charges_of_unlike_sites_e": {"Mg1": 1.46, "Mg2": 1.27, "Mg3": 1.44}, "mean_basin_volumes_Å3": {"Mg": 8.4, "Pd": 59.8, "Sn": 55.1}}, "ground_state": {"method": "r²SCAN", "program": "our DFT code", "energy_above_hull_meV_per_atom": 70, "magnetic_order": "none"}, "notes_on_the_results": {"notes": ["The remaining notes are on the crystal's structure and ground state.", "The crystal's relaxation began in space group C2/m with 11 atoms in the primitive cell, and ended within 0.03 Å of the higher symmetry of space group Immm."]}, "run_times": {"this_property": ["Our DFT code, r²SCAN single point with Bader charges (11 atoms, 384 k-points): 18 s on 16 vCPUs (AMD EPYC)."]}}